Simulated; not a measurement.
{"formula": "Tl3ErBi2Se6", "space_group": "C2/m", "property": "effective masses", "method": {"name": "r²SCAN+rVV10 without spin–orbit coupling or phonons, as the bare bands' conductivity masses, averaged over each edge's carriers at 300 K", "program": "Our DFT code and BoltzTraP2 26.3.1", "known_error": "We have no test with 4f electrons in the core, and in our tests on two lead chalcogenides, of whose gaps spin–orbit coupling takes much, masses without it were about four times the measured ones or more."}, "notes": ["A carrier's mass is the harmonic mean over directions.", "The distance to the next band is the least at one k-point, among the states within 0.1 eV of the edge.", "Spin–orbit coupling on its heavy atoms can change the masses markedly.", "Real 4f levels, which are left out, can lie within the gap, and then take the place of a band edge.", "Coordinates of k are in the reciprocal axes of the conventional cell.", "The remaining notes are on the crystal's structure and ground state.", "Er is calculated as trivalent, with its 4f electrons held in the core, so their moment and levels are left out. Its PAW file is pslibrary's, regenerated with an added f projector that was set by agreement with VASP.", "Without spin–orbit coupling, the gap in r²SCAN+rVV10 of a compound of Pb, Bi or Po can be far wider than the real one, as it is in PbTe and Bi₂Te₃.", "With spin–orbit coupling a gap in r²SCAN+rVV10 is usually too narrow, so it needn't be nearer the real one than the gap without.", "The ground state's values with spin–orbit coupling are our DFT code's without it, plus the changes that VASP finds in r²SCAN, since our DFT code can't add it with our PAW files that hold 4f electrons in the core."], "caution": "Some of these results are doubtful; see the notes after them.", "structure": {"cell": {"a": 7.278, "b": 12.61, "c": 7.968, "beta": 107.71}, "sites": [["Tl", "2a", 0, 0, 0], ["Tl", "4g", 0, 0.3319, 0], ["Er", "2d", 0, 0.5, 0.5], ["Bi", "4h", 0, 0.1663, 0.5], ["Se", "4i", 0.2475, 0, 0.7128], ["Se", "8j", 0.232, 0.3382, 0.712]], "relaxed_in": "r²SCAN+rVV10", "starting_structure": "a calculated one from the Alexandria database"}, "values": {"electron_mass_mₑ": 0.27, "electron_masses_by_direction_mₑ": {"at 13° from [10−1]": 0.18, "along b": 0.33, "at 18° from [101]": 0.39}, "electron_density_of_states_mass_mₑ": 0.35, "effective_density_of_conduction_states_at_300_K_per_cm3": 5.2e+18, "conduction_bottom_at": "zone-boundary point k = (0, 1, 0)", "distance_to_the_next_conduction_band_eV": 0.79, "hole_mass_mₑ": 0.77, "hole_masses_by_direction_mₑ": {"at 6° from the normal to the ab plane": 0.48, "at 6° from a": 1.0, "along b": 1.2}, "hole_density_of_states_mass_mₑ": 0.99, "effective_density_of_valence_states_at_300_K_per_cm3": 2.5e+19, "valence_top_at": "zone-boundary point k = (0, 0, 0.5)", "distance_to_the_next_valence_band_eV": 0.77}, "ground_state": {"method": "r²SCAN+rVV10", "program": "our DFT code", "energy_above_hull_meV_per_atom": 3, "magnetic_order_without_4f_moments": "none"}, "notes_on_the_results": {"notes": ["Spin–orbit coupling, which is left out, may take much of so narrow a gap or invert it, which would make these masses false.", "The remaining notes are on the crystal's structure and ground state.", "The ground state's band edges weren't searched for again with spin–orbit coupling, so its gap with that may be too wide."]}, "run_times": {"this_property": ["Our DFT code, r²SCAN+rVV10 single point with band energies, 6 runs (12 atoms, 30 k-points): from 19 s (bands at 53 k-points) to 44 s (bands at 266 k-points) on 16 vCPUs (Intel Xeon), summing to 3.6 min.", "BoltzTraP2, band interpolation and Boltzmann transport (12 atoms, 2 bands, 782 irreducible k-points): 23 s on 4 vCPUs (Intel Xeon).", "Together these used 59 vCPU-minutes."]}}